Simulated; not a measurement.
{"material": "amorphous B₆₇H₂₇C₆ at 2.210 g/cm³", "family": "covalent amorphous films", "design": {"base": "B", "second": "H", "second_percent": 27, "third": "C", "third_percent": 6, "fourth": null, "fourth_percent": 0, "packing": 102}, "nominal_atomic_percent": {"B": 67.0, "C": 6.0, "H": 27.0}, "method": "One cell of this glass, which learned potentials quenched from the melt and DFT then relaxed. One cell's values scatter about the glass's. Springs hindered gas molecules from forming while it was hot, and where there is Si they also hinder any O from bonding to C or H. The density is an input. So fast a quench leaves far more dangling bonds than a real film has, and the composition may really crystallise or unmix. VASP then calculated the cells in r²SCAN+rVV10 at one k-point, without spin. A cell counts as relaxed if no force is over 0.15 eV/Å. A learned potential proposes how the ions follow a strain or a field, and directions in which it slides are pinned. That can leave one cell's modulus a fifth too high. The moduli are Voigt's averages, an upper bound. Neighbours are counted within 0.4 Å of the sum of their covalent radii but not across four-membered rings, and their means are over the atoms other than hydrogen. The mean bond length averages each kind of bond's median, and leaves out bonds to hydrogen. The formation energy is from the elements' crystals and molecules, whose runs had their own cutoff and k-meshes, with no correction. The electrons' responses are plain r²SCAN's. The spectrum is of independent electrons on a finer mesh, with the empty bands raised by HSE06's shift. The index is at 633 nm, from ε∞ in a finite field, with that spectrum's dispersion. A defect's absorption can pull a cell's index below √ε∞.", "check_against_measurements": {"summary": "Against measurements on deposited films, at their measured densities, this method's mean error, and its root-mean-square error in a change, were: Young's modulus 15% high and 31% (9 cases, and 4 with no value); index 31% high and 76% (10 cases, and 7 with no value); dielectric constant κ 4% low and 23% (13 cases, and 1 with no value). Over amorphous materials of all sorts, they were 1% high and 2% for 50 bond lengths, and 1% high and 13% for 53 coordination numbers. The index did no better than predicting no change. No formation energy or thermal conductivity was compared.", "properties": {"Young's modulus": {"bar": "missed, with an error in a change of 31%, against a bar of 22% and 143% for predicting no change", "least_change_taken_as_resolved": "37%"}, "dielectric constant κ": {"bar": "missed, with an error in a change of 23%, against a bar of 15% and 40% for predicting no change", "least_change_taken_as_resolved": "27%"}, "mean bond length": {"bar": "missed, with an error in a change of 2.7% among films, against a bar of 2% and 22% for predicting no change", "least_change_taken_as_resolved": "4%"}, "mean coordination number": {"bar": "missed, with an error in a change of 13% (15% among films), against a bar of 10% and 69% for predicting no change", "least_change_taken_as_resolved": "17%"}}, "failed": {"refractive index": "an error in a change of 76%, against a bar of 3.5% and 18% for predicting no change"}}, "atoms_in_the_cell": {"B": 81, "C": 7, "H": 33}, "density_g_per_cm3": 2.21, "youngs_modulus_gpa": 279.173, "mean_coordination": 5.92, "mean_bond_length_angstrom": 1.741, "formation_energy_ev_per_atom": 0.212, "pressure_gpa": 17.187, "bulk_modulus_gpa": 174.99, "shear_modulus_gpa": 113.107, "hse06_gap_between_levels_at_gamma_ev": 0.761, "failures": ["It gave no response to a field. Its ε∞ was very uneven or far too large, as a level in the gap can make it, and is left out."], "structure_from_the_learned_potential": {"cubic_cell_side_angstrom": 9.07, "positions_angstrom": {"B": [[7.913, 1.696, 2.395], [0.954, 7.494, 5.087], [6.759, 8.861, 6.911], [7.846, 0.954, 3.932], [4.383, 2.266, 2.2], [3.432, 4.057, 4.9], [3.4, 0.422, 4.469], [0.204, 6.734, 0.124], [7.775, 3.806, 7.682], [3.318, 3.784, 1.84], [0.749, 2.455, 9.022], [5.025, 4.304, 4.076], [7.657, 0.939, 7.683], [2.454, 2.316, 1.991], [1.953, 3.83, 3.033], [6.775, 8.704, 3.948], [4.223, 1.228, 6.963], [1.56, 5.741, 1.11], [2.956, 4.837, 0.5], [4.663, 8.712, 0.193], [5.403, 8.721, 1.666], [6.1, 7.558, 0.67], [3.548, 4.728, 3.276], [4.61, 2.722, 7.831], [0.319, 1.395, 7.621], [4.516, 1.127, 8.572], [6.929, 1.429, 6.158], [1.433, 0.671, 8.903], [0.556, 8.542, 0.806], [1.777, 7.395, 0.141], [2.827, 0.841, 6.066], [0.386, 3.187, 7.467], [3.677, 6.806, 5.864], [0.87, 5.042, 2.57], [8.041, 4.868, 2.503], [5.404, 7.979, 3.252], [4.432, 5.789, 7.071], [3.148, 2.183, 5.013], [6.727, 0.759, 1.616], [9.031, 5.178, 0.994], [7.096, 2.486, 3.607], [5.543, 0.543, 6.037], [3.059, 6.523, 0.953], [5.159, 8.806, 7.535], [5.501, 2.765, 3.511], [4.223, 5.928, 8.87], [5.092, 0.096, 4.488], [7.642, 3.333, 2.172], [6.81, 8.2, 2.244], [4.407, 1.622, 3.916], [8.811, 3.84, 9.069], [3.219, 4.696, 7.823], [6.196, 4.169, 1.362], [1.637, 0.312, 7.171], [1.109, 0.158, 5.543], [6.661, 2.488, 7.666], [8.635, 7.274, 7.635], [4.93, 3.931, 2.385], [3.41, 7.69, 8.892], [1.716, 3.126, 4.928], [1.946, 6.553, 6.041], [8.015, 2.149, 5.087], [6.935, 1.596, 0.086], [0.371, 1.321, 4.627], [3.146, 5.192, 6.109], [8.616, 0.761, 0.015], [1.684, 5.061, 6.919], [1.102, 6.505, 7.683], [2.31, 7.823, 7.609], [7.091, 3.308, 0.192], [4.728, 2.92, 5.007], [8.346, 2.36, 0.878], [5.151, 1.236, 1.063], [0.833, 7.927, 6.693], [4.081, 8.653, 5.856], [1.396, 2.226, 3.455], [8.188, 2.36, 6.756], [5.449, 2.325, 6.385], [8.24, 8.062, 9.02], [0.24, 0.901, 3.013], [4.081, 7.507, 7.311]], "C": [[6.206, 5.189, 4.605], [7.365, 7.157, 6.759], [0.964, 3.9, 6.146], [0.788, 8.701, 2.326], [7.497, 5.5, 3.839], [2.071, 1.896, 0.532], [5.738, 6.059, 0.352]], "H": [[7.593, 6.609, 5.846], [7.89, 5.681, 1.449], [2.837, 2.33, 8.978], [1.859, 8.592, 2.468], [5.844, 5.668, 1.416], [5.827, 6.133, 4.965], [3.525, 3.443, 7.52], [4.455, 8.525, 2.499], [4.115, 6.848, 4.778], [7.507, 4.807, 7.129], [3.318, 5.875, 3.309], [2.837, 8.89, 3.64], [2.445, 1.463, 2.922], [7.572, 6.563, 3.717], [0.362, 7.846, 2.835], [9.052, 7.247, 4.494], [6.986, 8.035, 8.947], [3.474, 6.907, 1.979], [4.982, 3.332, 8.769], [7.165, 7.824, 4.599], [5.065, 6.862, 3.318], [0.083, 4.351, 5.692], [1.675, 8.328, 4.554], [0.682, 5.729, 3.524], [6.471, 5.662, 8.733], [1.601, 6.144, 2.357], [7.77, 3.279, 4.52], [7.659, 7.411, 2.093], [6.52, 4.677, 5.511], [8.295, 5.295, 4.553], [5.487, 5.319, 6.901], [7.216, 8.066, 5.936], [6.464, 6.697, 7.127]]}}, "structure_relaxed_by_dft": {"cubic_cell_side_angstrom": 9.07, "positions_angstrom": {"B": [[7.813, 1.773, 2.372], [1.159, 7.372, 4.975], [6.732, 8.881, 6.936], [7.831, 0.962, 3.859], [4.31, 2.285, 2.251], [3.461, 4.022, 4.994], [3.368, 0.418, 4.443], [0.231, 6.748, 0.054], [7.784, 3.762, 7.675], [3.226, 3.784, 1.874], [0.794, 2.401, 8.998], [4.959, 4.348, 4.075], [7.671, 0.894, 7.732], [2.365, 2.271, 2.001], [1.835, 3.79, 2.926], [6.763, 8.713, 3.946], [4.18, 1.25, 6.895], [1.519, 5.883, 1.107], [2.949, 4.884, 0.539], [4.534, 8.833, 0.199], [5.35, 8.726, 1.622], [6.289, 7.495, 0.84], [3.398, 4.709, 3.356], [4.769, 2.575, 7.814], [0.363, 1.397, 7.591], [4.454, 1.194, 8.557], [6.926, 1.436, 6.185], [1.522, 0.542, 8.866], [0.473, 8.533, 0.793], [1.77, 7.47, 0.163], [2.797, 0.869, 6.007], [0.405, 3.153, 7.441], [3.767, 6.728, 5.878], [0.844, 4.961, 2.377], [8.126, 4.935, 2.541], [5.371, 7.994, 3.242], [4.534, 5.82, 7.126], [3.188, 2.221, 5.043], [6.556, 0.879, 1.612], [9.004, 5.23, 0.892], [7.074, 2.529, 3.626], [5.568, 0.556, 5.985], [3.08, 6.589, 0.983], [5.151, 8.839, 7.54], [5.484, 2.83, 3.524], [4.267, 5.995, 8.91], [5.051, 0.087, 4.485], [7.51, 3.447, 2.134], [6.773, 8.369, 2.257], [4.419, 1.635, 3.941], [8.83, 3.83, 9.063], [3.387, 4.765, 7.912], [5.982, 4.009, 1.193], [1.627, 0.309, 7.115], [1.133, 0.135, 5.501], [6.647, 2.437, 7.708], [8.696, 7.248, 7.547], [4.838, 3.931, 2.397], [3.444, 7.708, 8.862], [1.794, 3.216, 4.862], [2.044, 6.478, 6.132], [8.018, 2.15, 5.06], [7.061, 1.563, 0.135], [0.341, 1.293, 4.598], [3.244, 5.148, 6.198], [8.724, 0.861, 9.063], [1.8, 4.991, 7.043], [1.132, 6.497, 7.658], [2.332, 7.86, 7.614], [7.172, 3.257, 0.18], [4.775, 2.952, 5.037], [8.43, 2.342, 0.908], [4.957, 1.249, 1.094], [0.942, 7.874, 6.58], [4.089, 8.721, 5.911], [1.359, 2.239, 3.477], [8.212, 2.328, 6.722], [5.471, 2.309, 6.352], [8.254, 8.108, 8.873], [0.204, 0.991, 2.941], [4.1, 7.536, 7.269]], "C": [[6.14, 5.254, 4.596], [7.425, 7.074, 6.696], [1.034, 3.911, 6.182], [0.671, 8.72, 2.309], [7.416, 5.586, 3.832], [2.102, 1.798, 0.521], [5.779, 6.087, 0.41]], "H": [[7.575, 6.533, 5.772], [7.969, 5.777, 1.484], [2.903, 2.239, 8.999], [1.73, 8.552, 2.499], [5.816, 5.565, 1.418], [5.77, 6.201, 4.972], [3.894, 3.516, 7.813], [4.419, 8.536, 2.519], [4.147, 6.814, 4.782], [7.509, 4.773, 7.134], [3.152, 5.855, 3.366], [2.767, 9.018, 3.563], [2.372, 1.489, 2.998], [7.494, 6.656, 3.702], [0.14, 7.943, 2.864], [0.126, 6.967, 4.564], [6.989, 8.022, 8.933], [3.465, 6.938, 2.031], [5.318, 3.769, 0.209], [7.143, 7.841, 4.611], [5.096, 6.851, 3.28], [0.163, 4.442, 5.778], [1.991, 7.555, 4.164], [0.15, 5.396, 3.282], [6.511, 5.656, 8.798], [1.468, 6.135, 2.432], [7.771, 3.299, 4.626], [7.36, 7.382, 1.782], [6.474, 4.727, 5.489], [8.193, 5.381, 4.579], [5.593, 5.347, 6.986], [7.279, 8.043, 6.017], [6.516, 6.695, 7.131]]}}, "run_times": ["melt and quenches on learned NEPs in LAMMPS, and an anneal on PET-MAD-S 1.6, 6 runs (121 to 126 atoms): 6,567 to 9,365 s each on 4 vCPUs (AMD EPYC).", "r²SCAN+rVV10 relaxation in VASP, 6 runs (121 to 126 atoms): 470 to 808 s each on 16 vCPUs (AMD EPYC, Intel Xeon).", "r²SCAN response to a field in VASP, 4 runs (121 to 124 atoms): 704 to 1,126 s each on 16 vCPUs (AMD EPYC, Intel Xeon).", "r²SCAN+rVV10 force constants in VASP, 4 runs (121 to 124 atoms): 552 to 822 s each on 16 vCPUs (AMD EPYC).", "r²SCAN+rVV10 elastic constants in VASP, 6 runs (121 to 126 atoms): 513 to 1,199 s each on 16 vCPUs (AMD EPYC, Intel Xeon).", "HSE06 levels in VASP, 4 runs (121 to 124 atoms): 38 to 62 s each on 16 vCPUs (AMD EPYC, Intel Xeon).", "r²SCAN optical spectrum in VASP, 4 runs (121 to 124 atoms): 198 to 285 s each on 16 vCPUs (AMD EPYC, Intel Xeon)."]}